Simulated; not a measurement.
{"formula": "GaAlAs2", "space_group": "P-4m2", "property": "a dopant's or impurity's charge states, levels and formation energy", "of": {"defect": "Ba on Ga's site"}, "series": ["Guests on Ga's site in GaAlAs2 (P-4m2)", "Ba on Ga's site in different crystals"], "results": {"r²SCAN": {"method": {"name": "r²SCAN supercell at one k-point, searched from several starting structures in PBEsol, corrected for its size, and set against HSE06's band edges, with the energies of the states that are stable or nearly so from a larger supercell of 96 atoms at four k-points", "program": "VASP 6.6.1 for the supercells and the alignment of the band edges, and our DFT code for the host's permittivities, gap in HSE06 and competing phases, with our own scripts for the search, the relaxations and the size correction", "known_error": "As it's run here, 23 levels of single acceptors were 0.20 eV from measured ones on average, or 48% of their mean depth, and mostly too deep. It gave no value for 1 more, which may be the harder ones. The tests of the method as it's run here weren't blind: the calculation, and our rules for which values count, were refined after results on those cases had been seen, though nothing was fitted to them. With earlier builds and no larger supercell, a blind test missed our pass mark on 15 acceptors, whose depths were 0.20 eV from measured ones on average (75% of the mean depth), and mostly too large. Formation energies were checked only for 8 interstitial 3d metals in Si, and were 0.43 eV (16%) from measured ones on average, and mostly too low.", "formation_energies": "They are VASP's, all shifted by under 0.01 eV, which is our DFT code's difference from it on single points at a charge of −1, each with its own elements. That is because VASP's PAW files here are lighter."}, "values": {"host_band_gap_in_HSE06_eV": 1.85, "stable_charges": [0, -1], "transition_levels": [{"charges": "0/-1", "above_valence_band_eV": 0.73, "below_conduction_band_eV": 1.12}], "formation_energy_with_fermi_level_at_valence_band_top_eV": {"0": 3.44, "-1": 4.16}, "formation_energy_with_fermi_level_in_mid_gap_eV": 3.24, "growth_for_these_energies": {"favours_the_defect": "most", "chemical_potentials_from_elements_at_0_K_eV": {"Ba": -2.64, "Ga": -0.75}, "in_equilibrium_with": ["solid GaAs from the Materials Project", "solid AlAs from the Materials Project", "solid BaAs₃ from the Materials Project", "solid Ba₃Al₃As₅ from the Materials Project"]}, "unpaired_electrons": {"0": 1, "-1": 0}, "capture_of_a_carrier": {"check_of_the_relaxation_energy": {"method": "r²SCAN in VASP, on its own structures, corrected for each cell's size", "in_the_first_supercell_at_one_k_point_eV": 0.26, "in_96_atoms_with_four_k_points_eV": 0.25}, "charge_before": 0, "captures": "electron", "zero_phonon_line_eV": 1.12, "relaxation_energy_eV": 0.26, "mean_phonon_energy_meV": 22, "huang_rhys_factor": null, "classical_barrier_to_nonradiative_capture_eV": 0.7, "emission_peak_if_radiative_eV": 0.86, "emission_width_at_300_K_eV": 0.28}}, "bader_charges": {"method": "Bader's partition of r²SCAN's density in our DFT code, on VASP's structures and spins, in units of e. They are usually much smaller than formal charges.", "by_the_cell's_charge": {"0": {"guest": 1.3, "atom_that_it_replaces": 0.79, "nearest_neighbours": [{"element": "As", "count": 4, "mean_charge": -1.57, "in_the_perfect_crystal": -1.45}]}, "−1": {"guest": 1.29, "atom_that_it_replaces": 0.79, "nearest_neighbours": [{"element": "Ga", "count": 1, "mean_charge": 0.7, "in_the_perfect_crystal": 0.79}, {"element": "As", "count": 4, "mean_charge": -1.68, "in_the_perfect_crystal": -1.45}]}}}, "second_code": {"method": "Our DFT code repeated the stable states in r²SCAN as single points on VASP's structures and spins, with its own PAW files and its own energies of the elements. It then searched each for a lower electronic state, with the spin free and the atoms held. The structures, the band edges, any change in a larger supercell and any hydrogen-like estimate are taken from the first calculation, so those aren't checked.", "levels_above_valence_band": {"(0/−1)": {"VASP_eV": 0.73, "dft_eV": 0.73, "difference_as_percent_of_the_gap": 0.1}}, "formation_energy_from_the_elements_in_mid_gap": {"VASP_eV": 1.35, "dft_eV": 1.35, "difference_as_percent": 0.3}, "search_by_charge": {"0": "It found no state more than 0.05 eV lower.", "−1": "It found no state more than 0.05 eV lower."}}, "g0w0": {"method": "Our DFT code ran G₀W₀ from r²SCAN, without spin–orbit coupling, on the host's own cell, with a k-mesh of 4×4×3, and on the defect's closed shells, with the supercell's 48 sites and one k-point. A closed shell's quasiparticle gives the level with the atoms held, and our own code corrects that for the cell's size, taking its charge as a point. VASP's energy of the relaxation that follows is added where an electron leaves, and subtracted where one arrives. A level that takes several electrons at once is the mean of its steps. These levels weren't converged in the cell's size or checked against measurements, and a d or f level can depend strongly on the functional from which G₀W₀ starts.", "host's_gap_eV": 2.04, "levels": {"(0/−1)": {"r²SCAN's_level_as_percent_of_HSE06's_gap": 39, "G₀W₀'s_level_above_its_valence_band_eV": 0.79, "as_percent_of_its_gap": 39, "steps": [{"from_charge": -1, "to_charge": 0, "G₀W₀'s_level_with_the_atoms_held_eV": 0.62, "r²SCAN's_relaxation_energy_eV": 0.22, "change_in_a_larger_supercell_eV": -0.05}]}}}}, "HSE06": {"method": {"name": "HSE06 supercell at one k-point, with the atoms relaxed from where r²SCAN left them after a search in PBEsol, and corrected for its size, with r²SCAN's changes of energy in a larger supercell of 96 atoms at four k-points", "program": "Our DFT code, after the semilocal runs in VASP 6.6.1, with our own scripts for the search, the relaxations and the size correction", "known_error": "As it's run here, 22 levels of single acceptors were 0.12 eV from measured ones on average, or 29% of their mean depth. It gave no value for 2 more, which may be the harder ones. The tests of the method as it's run here weren't blind: the calculation, and our rules for which values count, were refined after results on those cases had been seen, though nothing was fitted to them."}, "values": {"host_band_gap_eV": 1.85, "stable_charges": [0, -1], "further_charges_may_be_stable": true, "transition_levels": [{"charges": "0/-1", "above_valence_band_eV": 0.66, "below_conduction_band_eV": 1.18}], "capture_of_a_carrier": {"check_of_the_relaxation_energy": {"method": "r²SCAN in VASP, on its own structures, corrected for each cell's size", "in_the_first_supercell_at_one_k_point_eV": 0.26, "in_96_atoms_with_four_k_points_eV": 0.25}, "charge_before": 0, "captures": "electron", "zero_phonon_line_eV": 1.18, "relaxation_energy_eV": 0.26, "mean_phonon_energy_meV": 22, "huang_rhys_factor": null, "classical_barrier_to_nonradiative_capture_eV": 0.84, "emission_peak_if_radiative_eV": 0.93, "emission_width_at_300_K_eV": 0.28}}}, "DD-RSH-CAM": {"method": {"name": "DD-RSH-CAM supercell at one k-point, with the atoms relaxed from where r²SCAN left them after a search in PBEsol, and corrected for its size, with r²SCAN's changes of energy in a larger supercell of 96 atoms at four k-points", "program": "Our DFT code, after the semilocal runs in VASP 6.6.1, with our own scripts for the search, the relaxations and the size correction", "known_error": "As it's run here, 20 levels of single acceptors were 0.53 eV from measured ones on average, or 122% of their mean depth, and mostly too deep. We count that as a miss. It gave no value for 4 more, which may be the harder ones. The tests of the method as it's run here weren't blind: the calculation, and our rules for which values count, were refined after results on those cases had been seen, though nothing was fitted to them."}, "values": {"host_band_gap_eV": 2.01, "stable_charges": [1, 0, -1], "transition_levels": [{"charges": "+1/0", "above_valence_band_eV": 0.29, "below_conduction_band_eV": 1.72}, {"charges": "0/-1", "above_valence_band_eV": 0.77, "below_conduction_band_eV": 1.24}], "capture_of_a_carrier": {"check_of_the_relaxation_energy": {"method": "r²SCAN in VASP, on its own structures, corrected for each cell's size", "in_the_first_supercell_at_one_k_point_eV": 0.26, "in_96_atoms_with_four_k_points_eV": 0.25}, "charge_before": 0, "captures": "electron", "zero_phonon_line_eV": 1.24, "relaxation_energy_eV": 0.26, "mean_phonon_energy_meV": 21, "huang_rhys_factor": null, "classical_barrier_to_nonradiative_capture_eV": 0.95, "emission_peak_if_radiative_eV": 0.99, "emission_width_at_300_K_eV": 0.28}}}}, "agreement": "The functionals r²SCAN, HSE06 and DD-RSH-CAM agree that this defect can turn negative (an acceptor level), but not on whether it can also turn positive (a donor level): in r²SCAN and HSE06 it is stable at a charge of 0 and −1; in DD-RSH-CAM at +1, 0 and −1. A level counts here however deep it is, and needn't dope the crystal. In HSE06 a state at a disputed charge isn't counted, so that difference may not be real. Further charges may be stable in HSE06. The one level that can be compared is (0/−1): r²SCAN, HSE06 and DD-RSH-CAM put it 39%, 36% and 38% of the way up their gaps, and differ by 3% of the gap. These results aren't independent: the hybrids start from r²SCAN's structures and spins, or from each other's, and try no other charge, and r²SCAN takes HSE06's band edges.", "formation_energy_from_the_elements_in_mid_gap": {"about": "The guest comes from its element at 0 K, and any atom that it replaces returns to its own, so no compound limits their chemical potentials. The Fermi level is in the middle of HSE06's gap, and each method has its own lowest charge there. The elements have r²SCAN's structures and magnetic orders in each method, but for weak moments and moves worth under 0.05 eV, and any change that r²SCAN found in a larger supercell is added in each. Unless it's noted otherwise, the r²SCAN and rev-vdW-DF2 values are VASP's, shifted by our DFT code's difference from it on single points in r²SCAN. The HSE06 value comes from the same code and supercells as its levels, with no dispersion forces. The rev-vdW-DF2 value comes from single points in VASP on r²SCAN's structures and spins, at each charge within 0.5 eV of the lowest in r²SCAN. HSE06's and rev-vdW-DF2's formation energies haven't been checked against measurements.", "r²SCAN": {"program": "VASP, shifted towards our DFT code", "charge": -1, "energy_eV": 1.35}, "HSE06": {"program": "our DFT code", "charge": -1, "energy_eV": 1.55, "by_charge_with_fermi_level_at_valence_band_top_eV": {"0": 1.81, "−1": 2.47}}, "rev-vdW-DF2": {"program": "VASP, shifted towards our DFT code", "charge": -1, "energy_eV": 1.3}, "agreement": {"on_the_sign": "they agree", "spread_eV": 0.25, "spread_as_percent_of_the_mean_size": 18}}, "explaining_quantities": {"about": "These are for the first supercell, and the charges that came out stable, except those whose energy is only an estimate. Each functional relaxes from the last one's structure, and stops once it's predicted to gain under 8 meV more (16 in r²SCAN, after its first step), so distances may be a few hundredths of an Å off its own minimum, or still the last one's. One k-point can split bonds that should be equal, by as much as 6% for a soft centre in a narrow gap, and so a splitting of that size doesn't show a real distortion. A guest's move off its site may be false too. Orbitals are Kohn–Sham ones at the supercell's one k-point, which misses the band edges, and count from that functional's own valence-band top with no correction for the cell's charge, so they aren't transition levels. The nearest atoms needn't all be bonded.", "host_band_edges_on_r²SCAN's_structure_with_the_mean_potentials_aligned": {"r²SCAN": {"valence_band_top_eV": 0.0, "conduction_band_bottom_eV": 1.45}, "HSE06": {"valence_band_top_eV": -0.2, "conduction_band_bottom_eV": 1.65}}, "host_static_permittivity_in_r²SCAN_principal_values": [11.8, 11.8, 11.8], "r²SCAN": {"moments_and_shares": "within VASP's atomic spheres", "nearest_atoms_of_the_replaced_atom_Å": {"As": [2.46, 2.46, 2.46, 2.46]}, "by_charge": {"0": {"nearest_atoms_Å": {"As": [2.96, 2.97, 3.1, 3.11], "Al": [3.65, 3.66, 3.68]}, "guest_off_its_site_Å": 0.86, "largest_move_of_a_host_atom_Å": 0.94, "the_cell's_moment_μB": 1, "moment_on_the_guest_μB": 0.03, "highest_filled_orbital": {"eV": 0.21, "percent_on_the_guest": 6}, "lowest_empty_orbital": {"eV": 0.62, "percent_on_the_guest": 7}}, "-1": {"nearest_atoms_Å": {"As": [2.99, 3.01, 3.02, 3.03], "Ga": [3.64], "Al": [3.66, 3.68]}, "guest_off_its_site_Å": 0.67, "largest_move_of_a_host_atom_Å": 1.23, "the_cell's_moment_μB": 0, "highest_filled_orbital": {"eV": 0.33, "percent_on_the_guest": 6}, "lowest_empty_orbital": {"eV": 2.13, "percent_on_the_guest": 3}}}}, "HSE06": {"moments_and_shares": "Hirshfeld's and Voronoi's, in our DFT code", "nearest_atoms_of_the_replaced_atom_Å": {"As": [2.46, 2.46, 2.46, 2.46]}, "by_charge": {"+1": {"is_settled": false, "nearest_atoms_Å": {"As": [2.9, 2.9, 3.13, 3.13], "Al": [3.54, 3.54, 3.58, 3.6]}, "guest_off_its_site_Å": 1.04, "largest_move_of_a_host_atom_Å": 0.9, "the_cell's_moment_μB": 0, "highest_filled_orbital": {"eV": -0.26, "percent_on_the_guest": 5}, "lowest_empty_orbital": {"eV": 0.76, "percent_on_the_guest": 6}}, "0": {"nearest_atoms_Å": {"As": [2.95, 2.95, 3.08, 3.09], "Al": [3.64, 3.65, 3.67]}, "guest_off_its_site_Å": 0.86, "largest_move_of_a_host_atom_Å": 0.92, "the_cell's_moment_μB": 1, "moment_on_the_guest_μB": 0.09, "highest_filled_orbital": {"eV": 0.18, "percent_on_the_guest": 6}, "lowest_empty_orbital": {"eV": 0.92, "percent_on_the_guest": 7}}, "-1": {"nearest_atoms_Å": {"As": [2.99, 3.01, 3.02, 3.02], "Ga": [3.64], "Al": [3.67, 3.68]}, "guest_off_its_site_Å": 0.67, "largest_move_of_a_host_atom_Å": 1.22, "the_cell's_moment_μB": 0, "highest_filled_orbital": {"eV": 0.3, "percent_on_the_guest": 6}, "lowest_empty_orbital": {"eV": 2.49, "percent_on_the_guest": 4}}}}, "DD-RSH-CAM": {"moments_and_shares": "Hirshfeld's and Voronoi's, in our DFT code", "nearest_atoms_of_the_replaced_atom_Å": {"As": [2.46, 2.46, 2.47, 2.47]}, "by_charge": {"+1": {"nearest_atoms_Å": {"As": [2.89, 2.9, 3.13, 3.14], "Al": [3.52, 3.53, 3.57, 3.58]}, "guest_off_its_site_Å": 1.06, "largest_move_of_a_host_atom_Å": 0.91, "the_cell's_moment_μB": 0, "highest_filled_orbital": {"eV": -0.24, "percent_on_the_guest": 5}, "lowest_empty_orbital": {"eV": 0.93, "percent_on_the_guest": 6}}, "0": {"nearest_atoms_Å": {"As": [2.94, 2.95, 3.08, 3.09], "Al": [3.63, 3.63, 3.66]}, "guest_off_its_site_Å": 0.88, "largest_move_of_a_host_atom_Å": 0.93, "the_cell's_moment_μB": 1, "moment_on_the_guest_μB": 0.09, "highest_filled_orbital": {"eV": 0.21, "percent_on_the_guest": 6}, "lowest_empty_orbital": {"eV": 1.08, "percent_on_the_guest": 7}}, "-1": {"nearest_atoms_Å": {"As": [2.98, 3.0, 3.0, 3.01], "Ga": [3.62], "Al": [3.65, 3.66]}, "guest_off_its_site_Å": 0.68, "largest_move_of_a_host_atom_Å": 1.23, "the_cell's_moment_μB": 0, "highest_filled_orbital": {"eV": 0.33, "percent_on_the_guest": 6}, "lowest_empty_orbital": {"eV": 2.56, "percent_on_the_guest": 4}}}}}, "structure": {"host": {"relaxed_in": "r²SCAN", "relaxed_by": "our DFT code", "cell": {"a": 4.014, "c": 5.669}, "sites": [["Ga", "1a", 0, 0, 0], ["Al", "1c", 0.5, 0.5, 0.5], ["As", "2g", 0, 0.5, 0.2507]], "starting_structure": "an ordered model of a disordered alloy, made by putting other elements into a structure from the Materials Project or the Crystallography Open Database and relaxing it with the learned potential PET-OMat"}, "defect_in_r²SCAN": {"supercell_vectors_Å": [[-4.014, -8.028, -5.669], [4.014, -8.028, 5.669], [-8.028, 4.014, 5.669]], "the_16_nearest_atoms_from_the_guest_by_charge_Å": {"0": [["As", -0.04, -2.75, 1.09], ["As", -0.04, 2.75, 1.11], ["As", 2.0, -0.03, -2.37], ["As", -2.07, -0.04, -2.32], ["Al", 2.06, 2.13, 2.13], ["Al", 2.07, -2.16, 2.11], ["Al", -2.17, 2.1, 2.11], ["Al", -2.16, -2.15, 2.11], ["As", 1.95, -0.02, 3.33], ["As", -2.04, -0.02, 3.37], ["Ga", 3.9, 0.01, -0.85], ["Ga", 0.0, 4.04, -0.9], ["Ga", -4.05, -0.03, -0.94], ["Ga", 0.01, -4.09, -0.87], ["As", 3.93, 2.01, 0.59], ["As", 3.95, -2.04, 0.56]], "-1": [["As", 0.03, -2.72, 1.24], ["As", -2.13, -0.54, -2.06], ["As", -0.01, 2.51, 1.68], ["As", 2.17, -0.52, -2.05], ["Ga", 0.0, 3.61, -0.46], ["Al", -2.1, 1.63, 2.52], ["Al", 2.06, 1.68, 2.55], ["Ga", 3.96, -0.46, -0.4], ["Ga", -4.0, -0.52, -0.55], ["Al", -2.02, -2.56, 2.46], ["Al", 2.04, -2.58, 2.48], ["Al", -2.07, 1.48, -3.34], ["Al", 2.06, 1.48, -3.35], ["As", 2.01, -0.46, 3.74], ["As", -1.99, -0.48, 3.78], ["As", -3.97, 1.46, 0.93]]}}}, "notes": {"on all the methods": ["Charges from +1 to −1 were calculated, in a supercell of 48 atoms whose images lie 10.6 Å apart. There, at one mean-value k-point, away from Γ, VASP relaxed 49 defect structures with PBEsol, and then, with r²SCAN, the best at each charge that the defect held. A relaxation stops, often at its first step in the second functional, once it is predicted to gain under 4 meV more in the first or 8 meV in the second (16 after its first step), and that gain is counted. One that runs out of steps may have up to 50 meV left. The size correction (after Kumagai and Oba) uses a static permittivity of 11.8. Of the structures in PBEsol, 36 began from random distortions, at charges of +1, 0 and −1. Where PBEsol left other forms near the best there, the lowest few were relaxed in r²SCAN too. Last, three in PBEsol began from the best structure of a nearby charge. That stage found no clearly lower state that is counted. Since the first supercell's size can decide between close structures, five more of them, at charges of 0 and −1, were relaxed in r²SCAN in a larger one too. No clearly lower state came of that.", "Only the nearest neighbours are listed, so longer bonds may be left out.", "Every value leaves out spin–orbit coupling, which in r²SCAN narrows the host's gap by 0.10 eV (7%).", "The host was relaxed with its symmetry kept. On a coarser k-mesh that both codes took, VASP's gap with the supercell's PAW files differs from our DFT code's in HSE06 by −0.003 eV (−0.2%), and in DD-RSH-CAM by −0.003 eV (−0.2%).", "DD-RSH-CAM's share of exact exchange comes from the electronic permittivity in r²SCAN, and wasn't made self-consistent. Fitted to the screening in the random-phase approximation on r²SCAN's bands, its inverse range is 1.20 Å⁻¹.", "The search can still miss a lower structure. In 91 settled defects of a random sample, twelve further random starting structures at each charge that they held lowered the least energy at some Fermi level by over 0.1 eV in 11, in r²SCAN's first supercell. The median of those falls was 0.4 eV (17% of the gap), and the largest 1.9 eV. Counting unstable charges too, 27 of 424 states fell by over 0.1 eV. This record's values include no such further random structures.", "To scale any error here, 0.1 eV is 5.4% of this crystal's gap in HSE06. The tests and other runs of ours that the methods' notes cite mostly used earlier builds of the programs."], "on r²SCAN": ["Aligned by the mean electrostatic potential, HSE06's valence-band top lies 0.20 eV below r²SCAN's, and its conduction-band bottom 0.19 eV above r²SCAN's, whose gap is 1.45 eV with the supercell's settings. Unless it is said below, a deep level stays put while those edges move, so its depth changes by that edge's shift.", "With r²SCAN, VASP also relaxed the states that are stable or nearly so in a larger supercell, of 96 atoms whose images lie 13.9 Å apart, and corrected them likewise. That changed their energies by +0.31 eV at +1, +0.17 eV at 0 and +0.12 eV at −1. In that cell they and the perfect crystal were last relaxed with four k-points in place of one, which by itself changed their energies by up to 0.03 eV, except that a state with a trapped or a widely spread carrier kept one, and takes that change from a state without it. The results include those changes, while the structures and the relaxation that follows a capture are the first cell's. Any other charge takes the change of the nearest one that was repeated. Counting from the valence-band top, the first cell alone gave (0/−1) at 0.77 eV. A still larger cell might move the formation energy by up to as much again, either way.", "No positive state was found to be stable in the gap (though the crossing (+1/0) lies only 0.16 eV inside the valence band).", "At a charge of −1, it has 4 As at 2.99 to 3.03 Å and 1 Ga at 3.64 Å, where Ga had 4 As at 2.46 Å, and lies 0.7 Å off the site, and one As atom has moved 1.2 Å away from the defect's site. At a charge of 0, with one unpaired electron and 55% of the atoms' spin on two As, it has 4 As at 2.96 to 3.11 Å, where Ga had 4 As at 2.46 Å, and lies 0.9 Å off the site, and 2 As atoms have moved 0.9 Å away from the defect's site.", "These energies put the crystal 4 meV per atom above its competing phases of other formulas, which is within the functional's error, so it is taken as level with them, which narrows the chemical potentials' range or fixes them.", "At a charge of 0 the defect can capture an electron from the conduction-band bottom, which frees 1.12 eV. The atoms then move, by 9.2 amu^½ Å in mass-weighted distance, and give 0.26 eV to phonons, so the emission peaks at 0.86 eV. Of that relaxation, 0.05 eV is the correction for the cell's size, mostly for the ions' polarisation beyond it. The motion and its forces are only those within the cell. By the forces that set off that motion, the phonons' mean energy is 22 meV. That makes the band 0.18 eV wide at half its height in the cold, and 0.28 eV at 300 K. The two states' parabolas cross 0.70 eV up, which is the classical barrier to capture without light. Any error in HSE06's gap passes into these energies. Stiff modes rule the phonons' mean energy, and far softer ones the atoms' motion, so that Huang–Rhys factor can't be trusted. In our tests of an earlier version of this method in GaN, emission peaks were 0.15 to 0.9 eV too low, or 4 to 26% of its gap.", "These numbers aren't settled, and are only for information. With the Fermi level at the valence-band top, the formation energy came out at 3.60 eV at a charge of +1.", "The supercell's shape and volume were held, and the strain around this Ba reaches its images, so the formation energies may be too high or too low.", "The chemical potentials rest on energies at 0 K in r²SCAN, by our DFT code, of the elements, the host and any competing phases, each relaxed within its symmetry and searched for lower magnetic states in small cells. Those phases were picked from lists of known and predicted crystals by earlier calculations and learned potentials' estimates, so one may have been missed. Unmeasured cells that seem to be only the host with a little of the guest weren't counted."], "on HSE06": ["Our DFT code then relaxed the perfect cell and three of the defect's structures in HSE06, on the same lattice. The perfect cell's atoms hardly moved. The valence-band top and the gap of 1.85 eV are HSE06's by our DFT code for the crystal's own cell, whose atoms were relaxed likewise, but on a k-mesh and with its symmetry kept. That hardly changed the gap.", "A charge of +1 isn't counted, since its last carriers may belong to the host, and stay near the defect only in so small a cell. But it may be a real state of the defect.", "At each structure's end our DFT code searched for a lower electronic state, with the net spin free. The atoms were held in that search, so it can miss a state that is lower only once they have moved. For the states that count it found none more than 0.03 eV lower.", "With r²SCAN, VASP also relaxed the states that are stable or nearly so in a larger supercell, of 96 atoms whose images lie 13.9 Å apart, and corrected them likewise. That changed their energies by +0.31 eV at +1, +0.17 eV at 0 and +0.12 eV at −1. In that cell they and the perfect crystal were last relaxed with four k-points in place of one, which by itself changed their energies by up to 0.03 eV, except that a state with a trapped or a widely spread carrier kept one, and takes that change from a state without it. HSE06 wasn't run in that cell, and its energies at those charges are given the same changes. Any other charge takes the change of the nearest one that was repeated.", "As the Fermi level rises through the gap, the defect's charge seems to go from +1 to 0, then −1. (+1/0) isn't settled, and came out 0.19 eV above the valence-band top and 1.66 eV below the conduction-band bottom. (0/−1) lies 0.66 eV above the valence-band top and 1.18 eV below the conduction-band bottom.", "Counting from the valence-band top, the study from r²SCAN's energies, in the same gap, has (0/−1) at 0.73 eV.", "At a charge of −1, it has 4 As at 2.99 to 3.02 Å and 1 Ga at 3.64 Å, where Ga had 4 As at 2.46 Å, and lies 0.7 Å off the site, and one As atom has moved 1.2 Å away from the defect's site. At a charge of 0, with one unpaired electron and 50% of the atoms' spin on two As, it has 4 As at 2.95 to 3.09 Å, where Ga had 4 As at 2.46 Å, and lies 0.9 Å off the site, and 2 As atoms have moved 0.9 Å away from the defect's site. At a charge of +1, it has 4 As at 2.90 to 3.13 Å and 1 Al at 3.54 Å, where Ga had 4 As at 2.46 Å, and lies 1.0 Å off the site, and 2 As atoms have moved 0.9 Å away from the defect's site.", "The defect's own relaxation in HSE06 gained 0.02 eV at +1, 0.01 eV at 0 and 0.01 eV at −1.", "At a charge of 0 the defect can capture an electron from the conduction-band bottom, which frees 1.18 eV. The atoms then move, by 9.2 amu^½ Å in mass-weighted distance, and give 0.26 eV to phonons, so the emission peaks at 0.93 eV. Of that relaxation, 0.04 eV is the correction for the cell's size, mostly for the ions' polarisation beyond it. The motion and its forces are only those within the cell. By the forces that set off that motion, the phonons' mean energy is 22 meV. That makes the band 0.18 eV wide at half its height in the cold, and 0.28 eV at 300 K. The two states' parabolas cross 0.84 eV up, which is the classical barrier to capture without light. Any error in HSE06's gap passes into these energies. Stiff modes rule the phonons' mean energy, and far softer ones the atoms' motion, so that Huang–Rhys factor can't be trusted. This hybrid's light, as it's calculated here, wasn't checked against measurement.", "This Ba has no valence electron left to give once the defect's charge is −1, so at +1 the further holes are on the host's atoms."], "on DD-RSH-CAM": ["Our DFT code then relaxed the perfect cell and three of the defect's structures in DD-RSH-CAM, on the same lattice. The perfect cell's atoms moved by up to 0.01 Å, which gained 0.01 eV, and the defect's structures were given the same moves beforehand. The valence-band top and the gap of 2.01 eV are DD-RSH-CAM's by our DFT code for the crystal's own cell, whose atoms were relaxed likewise, but on a k-mesh and with its symmetry kept. That narrowed the gap by 0.01 eV. DD-RSH-CAM's share of exact exchange falls from 100% at short range to 10% at long range, which is the inverse of the crystal's electronic permittivity, and is half way between at 0.4 Å.", "The study in r²SCAN doesn't give +1 as a stable charge. In the hybrid, our test of the orbitals doesn't show the last carriers there to be the band's own. They may still lie largely on the host's atoms, so that charge is less sure.", "At each structure's end our DFT code searched for a lower electronic state, with the net spin free. The atoms were held in that search, so it can miss a state that is lower only once they have moved. For the states that count it found none more than 0.03 eV lower.", "With r²SCAN, VASP also relaxed the states that are stable or nearly so in a larger supercell, of 96 atoms whose images lie 13.9 Å apart, and corrected them likewise. That changed their energies by +0.31 eV at +1, +0.17 eV at 0 and +0.12 eV at −1. In that cell they and the perfect crystal were last relaxed with four k-points in place of one, which by itself changed their energies by up to 0.03 eV, except that a state with a trapped or a widely spread carrier kept one, and takes that change from a state without it. DD-RSH-CAM wasn't run in that cell, and its energies at those charges are given the same changes. Any other charge takes the change of the nearest one that was repeated.", "As the Fermi level rises through the gap, the defect's charge goes from +1 to 0, then −1. (+1/0) lies 0.29 eV above the valence-band top and 1.72 eV below the conduction-band bottom. (0/−1) lies 0.77 eV above the valence-band top and 1.24 eV below the conduction-band bottom.", "Counting from the valence-band top, the study from r²SCAN's energies, in HSE06's gap of 1.8 eV, has (0/−1) at 0.73 eV. That puts (0/−1) 1.12 eV below HSE06's conduction-band bottom.", "At a charge of −1, it has 4 As at 2.98 to 3.01 Å and 1 Ga at 3.62 Å, where Ga had 4 As at 2.46 Å, and lies 0.7 Å off the site, and one As atom has moved 1.2 Å away from the defect's site. At a charge of 0, with one unpaired electron and 50% of the atoms' spin on two As, it has 4 As at 2.94 to 3.09 Å, where Ga had 4 As at 2.46 Å, and lies 0.9 Å off the site, and 2 As atoms have moved 0.9 Å away from the defect's site. At a charge of +1, it has 4 As at 2.89 to 3.14 Å and 2 Al at 3.52 Å, where Ga had 4 As at 2.46 Å, and lies 1.1 Å off the site, and 2 As atoms have moved 0.9 Å away from the defect's site.", "The defect's own relaxation in DD-RSH-CAM gained 0.03 eV at +1, 0.02 eV at 0 and 0.01 eV at −1.", "At a charge of 0 the defect can capture an electron from the conduction-band bottom, which frees 1.24 eV. The atoms then move, by 9.5 amu^½ Å in mass-weighted distance, and give 0.26 eV to phonons, so the emission peaks at 0.99 eV. Of that relaxation, 0.04 eV is the correction for the cell's size, mostly for the ions' polarisation beyond it. The motion and its forces are only those within the cell. By the forces that set off that motion, the phonons' mean energy is 21 meV. That makes the band 0.17 eV wide at half its height in the cold, and 0.28 eV at 300 K. The two states' parabolas cross 0.95 eV up, which is the classical barrier to capture without light. Any error in DD-RSH-CAM's gap passes into these energies. Stiff modes rule the phonons' mean energy, and far softer ones the atoms' motion, so that Huang–Rhys factor can't be trusted. This hybrid's light, as it's calculated here, wasn't checked against measurement.", "This Ba has no valence electron left to give once the defect's charge is −1, so at +1 the further holes are on the host's atoms."]}, "run_times": ["HSE06 single point, with a search for lower states, in our DFT code, 2 runs (48 atoms): 100 to 124 s each on 8 vCPUs (AMD EPYC, Intel Xeon).", "HSE06 relaxation, with a search for lower states, in our DFT code, 4 runs (48 atoms): 65 to 842 s each on 8 vCPUs (AMD EPYC).", "HSE06 band edges of the host in our DFT code (4 atoms): 5 s on 16 vCPUs (AMD EPYC).", "HSE06 relaxation of the host's own cell in our DFT code (4 atoms): 9 s on 8 vCPUs (AMD EPYC).", "HSE06 band edges of the host in our DFT code (4 atoms): 15 s on 8 vCPUs (Intel Xeon).", "DD-RSH-CAM single point, with a search for lower states, in our DFT code, 2 runs (48 atoms): 183 to 252 s each on 8 vCPUs (AMD EPYC, Intel Xeon).", "DD-RSH-CAM relaxation, with a search for lower states, in our DFT code, 4 runs (48 atoms): 120 to 735 s each on 8 vCPUs (AMD EPYC, Intel Xeon).", "DD-RSH-CAM band edges of the host in our DFT code (4 atoms): 6 s on 16 vCPUs (AMD EPYC).", "DD-RSH-CAM relaxation of the host's own cell in our DFT code (4 atoms): 11 s on 8 vCPUs (AMD EPYC).", "DD-RSH-CAM band edges of the host in our DFT code (4 atoms): 22 s on 8 vCPUs (Intel Xeon).", "HSE06 single point of a reference in our DFT code, 2 runs (1 to 4 atoms): 9 to 23 s each on 8 vCPUs (AMD EPYC).", "r²SCAN single point, with a search for lower states, in our DFT code, 3 runs (48 atoms): 25 to 75 s each on 8 vCPUs (AMD EPYC).", "r²SCAN single point of a reference in our DFT code, 2 runs (1 to 4 atoms): 4 to 6 s each on 8 vCPUs (AMD EPYC, Intel Xeon).", "G₀W₀ of the host in our DFT code (4 atoms): 7 s on 16 vCPUs (AMD EPYC).", "G₀W₀ of a doped supercell in our DFT code (48 atoms): 42 s on 16 vCPUs (AMD EPYC)."]}